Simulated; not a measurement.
{"formula": "Tm3Co11B4", "space_group": "P6/mmm", "property": "plasma frequency and Fermi velocity", "method": {"name": "r²SCAN", "program": "Our DFT code and BoltzTraP2 26.3.1", "known_error": "In our tests on 28 metals, its plasma frequencies missed the measured ones by 13% in the median and were mostly too high, most of all in the magnets Fe and FeSn, at 1.7 and 2.6 times the measured."}, "notes": ["BoltzTraP2 interpolated the bands from 1196 irreducible k-points. The sums over the Fermi surface are at 300 K, without spin–orbit coupling. The plasma frequency is Drude's, unscreened. All electrons are taken to have one mean free path λ, which isn't calculated. Correlations that make electrons heavier are left out.", "These are the figures of the magnetic order that is given, and can change much with that order.", "The remaining notes are on the crystal's structure and ground state.", "Tm is calculated as trivalent, with its 4f electrons held in the core, so their moment and levels are left out. Its PAW file is pslibrary's, regenerated with an added f projector that was set by agreement with VASP.", "r²SCAN puts the magnetic metals Cr, Fe and Co too low in energy beside many of their compounds, so one that has been made can seem unstable, most of all where that element is among its competing phases.", "r²SCAN can give a metal moments that are too large, or that the real one lacks, and can choose the wrong order."], "caution": "The crystal's structure or ground state is in some doubt; see the notes after the results.", "structure": {"cell": {"a": 4.984, "c": 9.667}, "sites": [["Tm", "1a", 0, 0, 0], ["Tm", "2e", 0, 0, 0.3448], ["Co", "2c", "1/3", "2/3", 0], ["Co", "3g", 0.5, 0, 0.5], ["Co", "6i", 0.5, 0, 0.1995], ["B", "4h", "1/3", "2/3", 0.3518]], "relaxed_in": "r²SCAN", "starting_structure": "a calculated one from the Materials Project"}, "values": {"plasma_frequency_eV": 2.8, "rms_fermi_velocity_1e5_m_per_s": 2.83, "resistivity_times_mean_free_path_1e-16_ohm_m2": 20.9, "lowest_plasma_frequency_eV": 2.54, "highest_plasma_frequency_eV": 3.24, "resistivity_times_mean_free_path_along_best_axis_1e-16_ohm_m2": 20.5, "resistivity_times_mean_free_path_along_worst_axis_1e-16_ohm_m2": 21.8, "spin_polarisation_of_current_percent": 43}, "ground_state": {"method": "r²SCAN", "program": "our DFT code", "energy_above_hull_meV_per_atom": 26, "magnetic_order_without_4f_moments": "ferromagnetic", "kind_of_order_is_decided_in_this_method": false}, "notes_on_the_results": {"notes": ["The plasma frequency is 2.54 eV in the ab plane and 3.24 along c, with a root mean square of 2.80.", "The resistivity times λ is 20.5 × 10⁻¹⁶ Ω m² in the ab plane and 21.8 along c, with a harmonic mean of 20.9.", "The mean plasma frequency is 2.37 eV for the majority spin and 1.49 eV for the minority spin, which add in squares. In these sums the two spins have 0.15 and 0.29 states per eV and atom, with root-mean-square velocities of 4.12 and 1.85 × 10⁵ m/s. With one relaxation time, the current's spin polarisation is 43%, in favour of the majority spin.", "The remaining notes are on the crystal's structure and ground state.", "The magnetic order is undecided, since the lowest states are too close to rank with confidence.", "In its magnetic order, a distortion strains the crystal by up to 0.3% and shifts atoms by up to 0.03 Å, which is averaged out in the structure that is given.", "The search for the ground state has two passes, and its times and messages cover both. That descent is used where it ends clearly lower. The competing phases had no such descent, so a magnetic one may have a lower state too, which would raise the crystal against it.", "The filling of the orbitals can lower the symmetry, and so split sites and k-points that would be equivalent. The space group, polarity and names of k-points here are those of the structure with any slight distortion averaged out. To within 0.01 Å, the relaxed atoms themselves have the space group Cmmm."]}, "run_times": {"this_property": ["Our DFT code, r²SCAN single point with band energies, 11 runs (18 atoms, 512 k-points, spin-polarised): from 48 s (bands at 78 k-points) to 6.9 min (bands at 320 k-points) on 16 vCPUs (Intel Xeon), summing to 21 min.", "BoltzTraP2, band interpolation and Boltzmann transport, 4 runs (18 atoms): from 9 s (19 bands, 78 irreducible k-points) to 18 s (20 bands, 1,196 irreducible k-points) on 4 vCPUs (AMD EPYC), summing to 45 s.", "Together these used 5.7 vCPU-hours."]}}